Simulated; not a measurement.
{"formula": "YPt4Ga2", "space_group": "P4_2/mnm", "property": "orbital make-up of the electronic states", "method": {"name": "r²SCAN, with Löwdin's projections of the states", "program": "our DFT code", "known_error": "In our tests on 61 crystals, our DFT code and VASP agreed within 0.05 eV on a centre and 1 point on a share nine times in ten, but another choice of orbitals often changes a share by 10 to 60% of itself, and typically moves a centre by 0.1 eV, or by 0.3 for an early metal's d and 0.7 for a metal's p."}, "notes": ["Our DFT code projects the states on free atoms' orbitals, made orthogonal by Löwdin's method, and our own script averages over energy, so counts and shares are approximate.", "A shell's centre is the mean energy of the middle 80% of its filled states, over all its element's atoms, and its marks are the means around their 10% and 90% points. Its count includes its share of the bonds, so a formally empty shell has one too.", "Energies are from the Fermi level, and states are counted down to −12 eV, or −17 for Y 4d, Ga 4s and Ga 4p. A shell may have gaps between its marks, so its centre is a mean and needn't be a level. Weight in a distant band can pull a mark far out, and the centre too.", "Densities of states are of both spins, and are converged to about 5%, except beside narrow peaks and in dips. Those at the Fermi level are averaged over about 0.1 eV, so beside a steep edge they take in its tail.", "The rest of the states lies in shells that aren't named, such as most elements' outer s, or in no orbital, as between the atoms. Most metals' empty p shells aren't projected on, so their neighbours' counts and shares take in part of that weight.", "The d shell of Y is wide enough to take in part of the neighbours' states, so its weight in the filled states and at the Fermi level can be too high.", "These states are calculated without spin–orbit coupling, which would split Pt 5d."], "values": {"filled_shells": {"Y 4d": {"electrons_per_atom": 1.9, "centre_eV": -3.08, "lower_mark_eV": -7.4, "upper_mark_eV": -0.5}, "Pt 5d": {"electrons_per_atom": 9.0, "centre_eV": -3.5, "lower_mark_eV": -5.7, "upper_mark_eV": -1.4}, "Ga 4s": {"electrons_per_atom": 1.2, "centre_eV": -7.64, "lower_mark_eV": -9.5, "upper_mark_eV": -2.1}, "Ga 4p": {"electrons_per_atom": 2.3, "centre_eV": -4.16, "lower_mark_eV": -6.9, "upper_mark_eV": -1.0}}, "states_at_the_fermi_level_per_eV_per_atom": 0.32, "mean_states_per_eV_per_atom_in_ranges_from_the_fermi_level": {"−1.5 to 0 eV": 0.58, "−0.3 to 0 eV": 0.39, "0 to 0.3 eV": 0.3, "0 to 1.5 eV": 0.45}, "shares_at_the_fermi_level_percent": {"Pt 5d": 44, "Ga 4p": 23, "Y 4d": 18, "Ga 4s": 5, "the rest": 10}, "states_at_the_fermi_level_per_eV_per_atom_of_its_element": {"Y 4d": 0.4, "Pt 5d": 0.25, "Ga 4s": 0.052, "Ga 4p": 0.25}}, "structure": {"cell": {"a": 7.805, "c": 3.932}, "sites": [["Y", "2a", 0, 0, 0], ["Pt", "8i", 0.1731, 0.5763, 0], ["Ga", "4f", 0.2751, 0.2751, 0]], "relaxed_in": "r²SCAN", "starting_structure": "a calculated one from the Alexandria database"}, "ground_state": {"method": "r²SCAN", "program": "our DFT code", "energy_above_hull_meV_per_atom": 58, "magnetic_order": "none"}, "notes_on_the_results": {"notes": ["Within 1.5 eV of the Fermi level the density of states, per eV and atom and averaged over about 0.1 eV, is highest (1.23) at the lower end of that range. Within 1.5 eV of the Fermi level it is lowest (0.29) at +0.15 eV."]}, "run_times": {"this_property": ["Our DFT code, r²SCAN single point with density of states (14 atoms, 225 k-points, 1,377-point k-mesh for the density of states): 38 s on 16 vCPUs (Intel Xeon)."]}}